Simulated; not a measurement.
{"formula": "BaBe2SnCl8", "space_group": "R-3", "property": "spin–orbit splittings at the band edges", "method": {"name": "r²SCAN with spin–orbit coupling", "program": "dft", "known_error": "In our tests on 11 semiconductors with no atom heavier than tellurium, r²SCAN's split-off energies were typically 5% under the measured ones (in Carrier and Wei, arXiv:cond-mat/0403409), while its gaps are usually too narrow, and its spin splittings have had only one test against measurement (Sakano et al., arXiv:1205.3005)."}, "notes": ["The bands, and so the gap, were made self-consistent with spin–orbit coupling, with no atom moved.", "The crystal has an inversion, which with time reversal keeps every level twofold, so no band's spins are split.", "Coordinates of k are in the reciprocal axes of the conventional cell.", "The remaining notes are on the crystal's structure and ground state.", "The gap of a halide in r²SCAN+rVV10 is typically 25 to 35% too narrow, by our tests.", "With spin–orbit coupling a gap in r²SCAN+rVV10 is usually too narrow, so it needn't be nearer the real one than the gap without."], "values": {"r²SCAN_gap_without_the_coupling_eV": 4.18, "r²SCAN_gap_with_the_coupling_eV": 3.93, "valence_top_at": "near k = (0.17, 0.08, 0.21)", "conduction_bottom_at": "zone-boundary point k = (0, 0, 1.5)", "valence_spin_splitting_meV": 0, "valence_spin_splitting_coefficient_α_eV_Å": 0, "conduction_split_off_energy_eV": 0.43, "conduction_spin_splitting_meV": 0, "conduction_spin_splitting_coefficient_α_eV_Å": 0}, "structure": {"cell": {"a": 6.132, "c": 26.258}, "sites": [["Ba", "3a", 0, 0, 0], ["Be", "6c", 0, 0, 0.2555], ["Sn", "3b", 0, 0, 0.5], ["Cl", "6c", 0, 0, 0.3317], ["Cl", "18f", 0.0031, 0.3762, 0.4359]], "relaxed_in": "r²SCAN+rVV10", "starting_structure": "a calculated one from the Alexandria database"}, "ground_state": {"method": "r²SCAN+rVV10", "program": "dft", "energy_above_hull_meV_per_atom": 22, "magnetic_order": "none"}, "notes_on_the_results": {"notes": ["Without the coupling, the conduction edge at the zone-boundary point k = (0, 0, 1.5) has three levels within 254 meV. With it, the second pair of levels there lies 377 meV higher than the first, and the third 565 meV higher. That fits one threefold level which the crystal field has split, with a split-off energy of 432 meV, though the levels' orbitals weren't examined.", "Without the coupling, the valence edge isn't a threefold level that lies clear of the other bands, so it gets no split-off energy."]}, "run_times": {"this_property": ["r²SCAN single point, 2 runs (12 atoms): 10 s (32 k-points) and 16 s (196 k-points) on 4 vCPUs (Intel Xeon).", "r²SCAN single point with band energies, 3 runs (12 atoms, 32 k-points): from 7 s (bands at 15 k-points) to 23 s (bands at 51 k-points) on 4 vCPUs (Intel Xeon), summing to 43 s.", "r²SCAN+SOC single point with band energies (12 atoms, 32 k-points, with a search for the band edges over many further k-points): 15 s on 16 vCPUs (Intel Xeon).", "Together these used 8.6 vCPU-minutes."]}}